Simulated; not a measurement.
{"formula": "V4Ga3Al", "space_group": "Pm", "property": "Bader charges", "method": {"name": "r²SCAN, with Bader's analysis of the density", "program": "our DFT code", "known_error": "In our tests on over 100 crystals, our DFT code's and VASP's mean charges of an element differed by 0.01 e in the median, and by about 0.3 e at most, in perchlorates, where our DFT code's match a calculation with all the electrons."}, "notes": ["Sites are numbered by element in the order of the structure's list, and are given only where an element's atoms differ by 0.05 e or more.", "A Bader charge is not an oxidation state: in a salt it's usually smaller, and in an alloy it also counts how the atoms share the space.", "Our own script averages the atoms' charges, and gives any maximum of the density on a bond between two like atoms of a non-metal or metalloid to those atoms.", "Electrons between the atoms, as in an electride, count as an atom's unless the density has a maximum there.", "The remaining notes are on the crystal's structure and ground state.", "A non-collinear magnetic order, of which none was calculated, may be lower.", "r²SCAN can give a metal moments that are too large, or that the real one lacks, and can choose the wrong order.", "r²SCAN's large moments on V made several metals' volumes over 5% too large in our tests."], "values": {"mean_charges_e": {"V": 0.47, "Ga": -0.74, "Al": 0.33}, "charges_of_unlike_sites_e": {"V1": 0.46, "V2": 0.48, "V3": 0.53, "V4": 0.39, "V5": 0.48, "V6": 0.47, "Ga1": -0.67, "Ga2": -0.74, "Ga3": -0.71, "Ga4": -0.79, "Al1": 0.29, "Al2": 0.38}, "mean_basin_volumes_Å3": {"V": 12.7, "Ga": 17.3, "Al": 13.1}}, "structure": {"cell": {"a": 5.133, "b": 8.616, "c": 5.284, "beta": 97.27}, "sites": [["V", "1a", 0, 0, 0], ["V", "1a", 0.4782, 0, 0.2613], ["V", "1b", 0.0027, 0.5, 0.9923], ["V", "1b", 0.482, 0.5, 0.2633], ["V", "2c", 0.2992, 0.2507, 0.4404], ["V", "2c", 0.7795, 0.2526, 0.7149], ["Ga", "1a", 0.4993, 0, 0.749], ["Ga", "1b", 0.9929, 0.5, 0.4868], ["Ga", "2c", 0.2885, 0.248, 0.9487], ["Ga", "2c", 0.7855, 0.2489, 0.2209], ["Al", "1a", 0.9946, 0, 0.4949], ["Al", "1b", 0.4853, 0.5, 0.7547]], "relaxed_in": "r²SCAN", "starting_structure": "a calculated one from the Alexandria database"}, "ground_state": {"method": "r²SCAN", "program": "our DFT code", "energy_above_hull_meV_per_atom": 38, "magnetic_order": "antiferromagnetic"}, "notes_on_the_results": {"notes": ["The remaining notes are on the crystal's structure and ground state.", "The crystal's relaxation began in space group Pmn2_1 with 16 atoms in the primitive cell, and didn't keep that symmetry."]}, "run_times": {"this_property": ["Our DFT code, r²SCAN single point with Bader charges (32 atoms, 200 k-points, spin-polarised): 6.3 min on 16 vCPUs (Intel Xeon)."]}}